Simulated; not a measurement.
{"formula": "MgPTe3", "space_group": "C2/m", "property": "refractive index and optical absorption", "method": {"name": "r²SCAN+rVV10 by independent particles, moved to HSE06's gap, without excitons, local fields, phonons or spin–orbit coupling", "program": "dft", "known_error": "In our tests on 54 crystals with direct gaps over 1.2 eV, it missed the refractive index measured below the gap by 3% on average, while Abbe numbers were about a quarter too high, and absorption near the edge was often only half the measured."}, "notes": ["Local fields would lower the index and the absorption most for light polarised perpendicular to its layers. In our tests on four layered semiconductors, that index less the one within the layers was 0.2 to 0.6 too high, so a large birefringence may be half the real one, and a small one many times too small or of the wrong sign. If p, d or f levels of Te form a band edge, spin–orbit coupling mixes them, which can brighten a weak or forbidden transition, though not one that parity forbids.", "The onsets share the error of HSE06's gap. In our tests on 150 semiconductors to which it gave 1 to 4 eV, HSE06 missed the measured gap by 0.3 eV on average, and was up to about 1 eV too narrow in ionic ones.", "Coordinates of k are in the reciprocal axes of the conventional cell.", "The remaining notes are on the crystal's structure and ground state.", "Without spin–orbit coupling, a narrow gap in r²SCAN+rVV10 of a compound of Sb, Te, Hg or Tl can be too wide as well as too narrow."], "caution": "Some of these results are doubtful; see the notes after them.", "values": {"refractive_index_at_long_wavelengths": 2.95, "electronic_permittivity": 8.68, "refractive_index_at_589_nm": 3.56, "refractive_index_at_589_nm_by_polarisation": {"perpendicular to the ab plane": 3.02, "along b": 3.8, "along a": 3.81}, "birefringence_at_long_wavelengths": 0.508, "birefringence_at_589_nm": 0.783, "abbe_number": null, "onset_of_direct_absorption_at_1_per_μm_eV": 2.06, "onset_above_band_gap_eV": 0.58, "onset_of_direct_absorption_at_10_per_μm_eV": 2.39, "direct_absorption_at_589_nm_per_μm": 1.4, "efficiency_of_an_ideal_solar_cell_0.5_μm_thick_by_direct_absorption_percent": 15.9}, "structure": {"cell": {"a": 6.957, "b": 12.052, "c": 7.622, "beta": 107.27}, "sites": [["Mg", "4g", 0, 0.1668, 0], ["P", "4i", 0.4499, 0, 0.8452], ["Te", "4i", 0.2465, 0, 0.2532], ["Te", "8j", 0.2501, 0.3322, 0.2536]], "relaxed_in": "r²SCAN+rVV10", "starting_structure": "a guess, made by putting other elements into another crystal's structure, and relaxing or resizing it with learned potentials"}, "ground_state": {"method": "r²SCAN+rVV10", "program": "dft", "energy_above_hull_meV_per_atom": 52, "magnetic_order": "none"}, "notes_on_the_results": {"notes": ["Every transition is moved up by 0.43 eV, which makes the least direct gap 1.57 eV, as in HSE06. The band gap in HSE06 is 1.48 eV, and without phonons nothing is absorbed between the two.", "The transition across r²SCAN+rVV10's least direct gap, at a point near k = (0.3, 1, −0.14), is weak: its Kane energy 2|p|²/m is 0.01 eV, as a mean over polarisations. The first transition at that point whose mean Kane energy is 1 eV or more lies 1.78 eV higher.", "Direct absorption that is under 1 per μm, but can still matter in a thick piece, begins at the least direct gap of 1.57 eV.", "The polarisations' onsets lie close together: their spread, from where one reaches 1 per μm to where all do, is 0.07 eV.", "Up to 9 eV, the mean ε₂, smoothed, has peaks of 12 at 3.7 eV and 10 at 6.6 eV.", "Light of 589 nm lies above the direct gap, so the index there is the real part of a complex one, which we haven't tested and which can change fast with the wavelength. The mean index rises by 0.5743 from 656 to 486 nm, for an Abbe number of 4.5, which doesn't count, since the crystal absorbs at or near those wavelengths.", "Sunlight (AM1.5G) offers 29.6 mA/cm² above the band gap of 1.48 eV, of which a film 500 nm thick on a mirror, with no reflection at its front, absorbs 14.8 by direct transitions. With only the radiative loss of a perfect absorber with that gap, a film's efficiency would be 15.9%.", "Spin–orbit coupling, which is left out, narrows the least direct gap by 0.06 eV, and may move the onsets by as much."]}, "run_times": {"this_property": ["HSE06 single point with band energies (10 atoms, 4×4×4 k-mesh, bands at 4 k-points): 49 s on 16 vCPUs (AMD EPYC).", "r²SCAN+rVV10 single point with independent-particle optics, 2 runs (10 atoms, 4×4×4 k-mesh): 32 s (1 k-point for the optics, 17 empty bands) and 12 min (54 empty bands) on 4 vCPUs (AMD EPYC).", "Together these used 61 vCPU-minutes."]}}